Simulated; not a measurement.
{"formula": "Mg2ScPaS6", "space_group": "R3", "property": "electric field gradients and quadrupole couplings", "method": {"name": "r²SCAN", "program": "dft", "known_error": "In our tests on 74 crystals, 83 quadrupole couplings of various elements lay typically 10% from the measured ones, and within 25% four times in five, though small ones can be far off."}, "notes": ["The gradients are for atoms at rest. Vzz is the tensor's principal value of largest size. A coupling is the size of eQVzz/h, for the isotope's tabulated quadrupole moment Q (Stone, IAEA, INDC(NDS)-0833, 2021). A site's number counts its element's sites in the structure's order. The gradients are calculated with harder PAW data than usual, which can change the gradients at elements other than Pa by about a tenth.", "Spin–orbit coupling is left out, which can move the gradients at and beside Pa. In our tests it moved some heavy elements' by next to nothing, and Bi's in Bi₂Se₃ by over half.", "The remaining notes are on the crystal's structure and ground state.", "Few compounds of Pa have been made, so a missing competing phase is likelier than usual.", "The gap in r²SCAN is typically 20 to 30% too narrow, by our tests.", "With spin–orbit coupling a gap in r²SCAN is usually too narrow, so it needn't be nearer the real one than the gap without."], "values": {"sites": {"Mg1": {"Vzz_1e21_V_per_m2": 0.087, "asymmetry": 0.0, "isotope": "25Mg", "quadrupole_coupling_size_MHz": 0.42, "highest_NQR_line_MHz": 0.126}, "Mg2": {"Vzz_1e21_V_per_m2": 0.066, "asymmetry": 0.0, "isotope": "25Mg", "quadrupole_coupling_size_MHz": 0.316, "highest_NQR_line_MHz": 0.095}, "Sc": {"Vzz_1e21_V_per_m2": 0.097, "asymmetry": 0.0, "isotope": "45Sc", "quadrupole_coupling_size_MHz": 0.514, "highest_NQR_line_MHz": 0.11}, "Pa": {"Vzz_1e21_V_per_m2": -3.84, "asymmetry": 0.0, "Vzz_axis": "along c"}, "S1": {"Vzz_1e21_V_per_m2": -2.22, "asymmetry": 0.59, "isotope": "33S", "quadrupole_coupling_size_MHz": 3.73, "highest_NQR_line_MHz": 1.97}, "S2": {"Vzz_1e21_V_per_m2": -2.28, "asymmetry": 0.68, "isotope": "33S", "quadrupole_coupling_size_MHz": 3.83, "highest_NQR_line_MHz": 2.06}}}, "structure": {"cell": {"a": 6.53, "c": 17.88}, "sites": [["Mg", "3a", 0, 0, 0], ["Mg", "3a", 0, 0, 0.4984], ["Sc", "3a", 0, 0, 0.1926], ["Pa", "3a", 0, 0, 0.6915], ["S", "9b", 0.0016, 0.6937, 0.0997], ["S", "9b", 0.0214, 0.3523, 0.2641]], "relaxed_in": "r²SCAN", "starting_structure": "a calculated one from the Alexandria database"}, "ground_state": {"method": "r²SCAN", "program": "dft", "energy_above_hull_meV_per_atom": 49, "magnetic_order": "none"}, "run_times": {"this_property": ["r²SCAN single point with electric field gradients (10 atoms, 6×6×6 k-mesh, 800 eV cutoff): 69 s on 4 vCPUs (Intel Xeon)."]}}